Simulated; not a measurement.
{"formula": "La3SbO7", "space_group": "Cmcm", "property": "surface energy and band edges", "of": {"face": "(0 0 1)", "terminations": ["La2O3, with 2 O at 1.67 Å beneath it as cut", "2 O, with LaSb at 0.27 Å beneath it as cut"]}, "method": {"name": "r²SCAN on a slab, with HSE06 for the band edges that are marked so", "program": "dft", "known_error": "In our tests on ten faces, ionisation energies were on average 0.4 eV off in HSE06 and 0.8 in r²SCAN, and up to 1.1 and 1.7 too low (MgO), and seven faces' affinities 0.3 and 0.4 eV off on average, and up to 0.9 and 1.2; the surface energy is untested."}, "notes": ["The band edges are the crystal's own, and leave out the face's states in the gap, which either side may hold.", "The cut breaks 14.1 La–O (2.43 to 2.51 Å) and 2.3 Sb–O (2.03 Å) bonds per nm², for the two new faces together.", "The slab's two sides differ, so its energy and stress are their means, and any pair of numbers is in the order of the terminations.", "The slab is bare and stoichiometric. A learned potential (PET-OMat) chose its cut and starting positions, from which r²SCAN relaxed it, with its middle held. A reconstruction may have been missed.", "The values leave out spin–orbit coupling.", "The remaining notes are on the crystal's structure and ground state.", "The gap in r²SCAN is typically 20 to 30% too narrow, by our tests."], "caution": "Some of these results are doubtful; see the notes after them.", "values": {"mean_surface_energy_J_per_m2": 1.09, "ionisation_energy_eV": [4.29, 6.06], "electron_affinity_eV": [0.64, 2.42], "ionisation_energy_hse06_eV": [4.91, 6.73], "electron_affinity_hse06_eV": [0.3, 2.11], "empty_surface_states_below_conduction_bottom_eV": 0.19, "mean_tensile_surface_stress_averaged_over_directions_N_per_m": 0.2, "outer_atoms_move_out_from_slab_middle_A": [{"La": -0.17, "O": -0.11}, {"O": {"least": -0.83, "greatest": 0.24}}]}, "structure": {"cell": {"a": 11.18, "b": 7.619, "c": 7.765}, "sites": [["La", "4a", 0, 0, 0], ["La", "8g", 0.2275, 0.2969, 0.25], ["Sb", "4b", 0, 0.5, 0], ["O", "4c", 0, 0.4241, 0.25], ["O", "8g", 0.1305, 0.0237, 0.25], ["O", "16h", 0.1243, 0.3167, 0.5346]], "relaxed_in": "r²SCAN", "starting_structure": "a calculated one from the Materials Project", "slab": {"atoms": 132, "thickness_A": 23.3, "surface_cell": {"a": 6.76, "b": 12.72, "gamma": 81.8}}}, "ground_state": {"method": "r²SCAN", "program": "dft", "energy_above_hull_meV_per_atom": 0, "magnetic_order": "none"}, "notes_on_the_results": {"notes": ["Relaxing doubles the face's cell.", "It moves O atoms by up to 2.0 Å, so the values are of a face that has rearranged, and may no longer end as it was cut.", "The lowest of the face's empty states lies only 0.83 eV under the lower of the two vacuum levels. If it's on that side, it may reach well outside the face.", "The remaining notes are on the crystal's structure and ground state.", "Learned potentials relaxed some other structures of this formula and put them higher, and DFT didn't calculate them, so one may still be lower."]}, "run_times": {"this_property": ["The learned potential PET-OMat, first guess at the structure, which DFT may not use (22 atoms): 11 s on 4 vCPUs (AMD EPYC).", "The learned potential PET-OMat, screening and relaxations of candidate slabs, 4 runs (at most 128 atoms): from 3.1 min (1 face) to 8.8 min (13 faces) on 16 vCPUs (AMD EPYC), summing to 21 min.", "r²SCAN single point, 12 runs: from 12 s (44 atoms, 24 k-points) to 4.0 min (66 atoms, 56 k-points, cell with vacuum) on 16 vCPUs (AMD EPYC), summing to 13 min.", "r²SCAN single point, 4 runs: from 15 s (22 atoms, 36 k-points) to 41 s (44 atoms, 9 k-points, cell with vacuum) on 4 vCPUs (AMD EPYC), summing to 97 s.", "r²SCAN relaxation in a fixed cell, 6 runs (cell with vacuum): from 40 s (44 atoms, 9 k-points, 8 steps) to 4.9 min (132 atoms, 6 k-points, 8 steps) on 16 vCPUs (AMD EPYC), summing to 10 min.", "r²SCAN single point with band energies, 3 runs (cell with vacuum): from 43 s (66 atoms, 9 k-points, bands at 16 k-points) to 6.3 min (132 atoms, 6 k-points, bands at 17 k-points) on 16 vCPUs (AMD EPYC), summing to 9.5 min.", "r²SCAN single point with band energies (22 atoms, 3×3×3 k-mesh, bands at 1 k-point): 10 s on 4 vCPUs (AMD EPYC).", "HSE06 single point with band energies (22 atoms, 3×3×3 k-mesh, bands at 3 k-points): 31 s on 16 vCPUs (AMD EPYC).", "HSE06 single point, 3 runs (cell with vacuum): from 13 min (44 atoms, 4 k-points) to 37 min (88 atoms, 2 k-points) on 16 vCPUs (AMD EPYC), summing to 73 min.", "Together these used 34 vCPU-hours.", "These runs were for 3 cuts of its faces together."]}}